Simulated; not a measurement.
{"material": "amorphous Al₅₈Si₂₂Sr₂₀ oxide", "nominal_atomic_percent": {"Al": 23.11, "O": 60.16, "Si": 8.76, "Sr": 7.97}, "how_its_cells_were_made": "The learned potential PET-MAD-S 1.6 cooled 6 melts of about 102 atoms (starting temperature 3700 to 4500 K) at 81 to 99 K/ps, with its pressure corrected to DFT's, to 45% of their starting temperature, and then to 300 K in a few ps. VASP, in r²SCAN+rVV10 without spin, then relaxed each glass's atoms and volume at 0 K. Springs kept the hot anions from pairing. So fast a quench leaves more disorder than a real glass has, and the composition may really crystallise or unmix.", "cell": "Number 6 of 6. One cell's values scatter about the glass's.", "atoms_in_the_cell": {"Al": 24, "O": 63, "Si": 9, "Sr": 9}, "structure": {"method": "A learned potential's quench, last relaxed in r²SCAN+rVV10 by our DFT code.", "cubic_cell_side_angstrom": 11.174, "positions_angstrom": {"Al": [[5.29, 9.28, 6.7], [1.78, 2.62, 2.67], [9.24, 5.6, 1.15], [3.33, 3.71, 5.1], [6.6, 2.62, 8.12], [4.46, 8.0, 9.05], [10.84, 5.98, 3.91], [0.51, 3.97, 6.22], [3.37, 10.96, 8.87], [9.33, 8.71, 1.13], [6.67, 2.34, 5.04], [9.72, 6.66, 6.79], [1.74, 4.21, 0.06], [10.49, 0.39, 0.9], [8.53, 11.09, 5.32], [0.83, 5.55, 8.62], [10.37, 2.83, 0.44], [4.44, 8.86, 2.02], [6.42, 9.02, 4.13], [8.93, 8.14, 4.04], [9.07, 2.39, 6.93], [0.49, 7.05, 0.03], [8.19, 8.4, 7.92], [1.82, 8.45, 4.3]], "O": [[8.32, 2.87, 8.44], [3.6, 9.63, 0.7], [3.72, 5.59, 5.49], [1.08, 8.64, 0.4], [1.55, 5.81, 0.7], [3.2, 8.6, 3.22], [5.79, 4.14, 8.35], [9.91, 0.23, 4.24], [4.07, 0.66, 10.16], [8.27, 8.98, 9.59], [8.8, 0.62, 6.89], [7.48, 5.85, 1.06], [0.43, 10.97, 2.07], [10.67, 2.63, 6.47], [5.49, 8.21, 5.31], [9.58, 1.79, 1.67], [7.96, 3.23, 5.8], [0.15, 4.53, 4.65], [0.83, 3.18, 1.23], [7.35, 7.66, 3.3], [7.11, 2.9, 3.18], [5.61, 9.91, 2.85], [3.67, 1.85, 5.14], [6.47, 1.37, 9.37], [5.56, 1.69, 0.69], [4.27, 9.59, 8.22], [7.17, 0.74, 4.56], [5.91, 7.93, 9.99], [8.04, 9.45, 4.83], [6.88, 9.34, 7.37], [2.61, 3.89, 3.51], [9.55, 4.3, 0.01], [5.18, 7.28, 1.74], [2.23, 6.14, 7.76], [1.27, 4.17, 9.57], [1.14, 10.09, 4.46], [9.62, 6.84, 5.02], [2.2, 3.67, 6.48], [2.42, 7.99, 5.95], [9.96, 7.11, 0.56], [6.41, 10.5, 10.89], [3.02, 7.88, 9.99], [10.88, 5.37, 7.23], [9.75, 5.3, 2.73], [4.66, 10.72, 5.82], [8.1, 6.59, 7.58], [3.38, 1.02, 7.65], [3.21, 1.76, 1.96], [5.76, 1.86, 6.68], [4.53, 7.14, 7.49], [9.88, 8.37, 7.29], [7.54, 8.47, 0.88], [10.67, 1.39, 10.62], [6.24, 5.55, 3.3], [3.39, 3.46, 11.13], [9.33, 10.36, 0.51], [4.92, 3.85, 1.93], [0.24, 6.9, 9.49], [2.01, 10.21, 9.67], [1.0, 7.05, 3.7], [0.98, 1.53, 3.79], [9.85, 8.7, 2.76], [5.31, 3.64, 4.68]], "Si": [[5.93, 3.98, 3.18], [3.19, 6.68, 6.58], [6.64, 6.71, 2.14], [2.43, 9.13, 10.87], [4.35, 1.04, 6.35], [5.6, 0.71, 10.52], [4.23, 2.64, 1.08], [0.24, 0.05, 3.66], [7.0, 8.94, 10.61]], "Sr": [[3.39, 3.43, 8.57], [1.0, 8.64, 8.0], [3.37, 11.13, 3.61], [6.21, 5.81, 6.04], [7.46, 0.5, 2.14], [7.71, 5.11, 9.58], [8.83, 0.33, 9.32], [3.04, 6.08, 2.67], [9.68, 2.96, 3.86]]}}, "density": {"method": "The volume that VASP's r²SCAN+rVV10 gave after the learned potential's quench.", "known_error": "It was 4% from the measured density (root mean square) in 45 oxide glasses and dense films.", "g_per_cm3": 3.21}, "thermal_conductivity": {"method": "Calculated by the harmonic theory of Allen and Feldman, in r²SCAN+rVV10 without spin, by our plane-wave PAW DFT code. That relaxed the cell's atoms again at its volume, to 0.003 eV/Å, and found its force constants by perturbation theory, at 500 eV and Γ. They were interpolated to 4×4×4 wavevectors, with the long-ranged forces of the Born charges. A mode's diffusivity sums its couplings to the others by the heat flux, and we gave that sum's delta function a Gaussian's standard deviation of 1.3 meV, which is four spacings of the lower half of the modes. The modes have Bose–Einstein statistics, and the structure is frozen at every temperature. Anharmonicity, the long free paths of sound waves, any electrons' heat and a film's interfaces are left out.", "known_error": "It usually reads low, and it failed its check on films. For about 55 bulk oxide glasses at room temperature, it gave a median 0.8 of the measured value, and 0.65 to 1.1 for eight in ten. About a quarter of those were measured as diffusivities, which we multiplied by our own heat capacities. For 19 oxide and nitride films the median was 0.8 too, but that range was 0.5 to 1.6, and it predicted the changes between one laboratory's films no better than assuming none. In–Zn and In–Ga–Zn oxides read 0.45 to 0.75, and no oxide of Hf or Zr could be checked. Other temperatures are nearly unchecked, and the cold values can be much lower still, as Si₃N₄'s was at 100 K.", "at_300_k_w_per_m_k": 0.89, "along_x_y_and_z_at_300_k_w_per_m_k": [0.862, 0.927, 0.88], "by_temperature_w_per_m_k": {"100 K": 0.42, "150 K": 0.6, "200 K": 0.729, "250 K": 0.822, "300 K": 0.89, "400 K": 0.978, "500 K": 1.03, "600 K": 1.06}}, "dielectric_response": {"method": "Perturbation theory in r²SCAN+rVV10 by our DFT code, on a shifted 2×2×2 mesh, with the ions' part from the harmonic modes at Γ. One soft mode can dominate that part in a cell.", "known_error": "These weren't themselves checked against measurements. In 356 oxide cells both constants were a median 2% above those of a method in VASP, whose static constant erred by about 25% against measured oxides. That one was 1.6 to 1.8 times too high for five of nine films with much La or Zr, and only 0.4 to 0.6 of the four highest measured constants, those of Nb₂O₅, SrTa₂O₆, LaLuO₃ and a bismuth borate.", "electronic_dielectric_constant": 2.65, "static_dielectric_constant": 8.9, "mean_born_charges_e": {"Al": 2.58, "O": -1.77, "Si": 3.12, "Sr": 2.42}}, "run_times": ["r²SCAN+rVV10 relaxation, perturbation theory with a field and Allen–Feldman sums in our DFT code (105 atoms): 472 s on 16 vCPUs (AMD EPYC)."]}